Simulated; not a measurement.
{"formula": "Rh2Ge", "space_group": "Pnma", "property": "band gap", "method": {"name": "HSE06, without phonons or spin–orbit coupling", "program": "dft", "known_error": "In our tests HSE06 closed several narrow gaps, of up to 0.3 eV, and an optical one of 0.75 eV. A zero can also be false where the real crystal has a lower symmetry."}, "values": {"band_gap_eV": 0.0}, "structure": {"cell": {"a": 5.496, "b": 4.009, "c": 7.574}, "sites": [["Rh", "4c", 0.0301, 0.25, 0.2034], ["Rh", "4c", 0.1617, 0.25, 0.5695], ["Ge", "4c", 0.2151, 0.25, 0.8951]], "relaxed_in": "r²SCAN", "starting_structure": "a measured one from the Crystallography Open Database"}, "ground_state": {"method": "r²SCAN", "program": "dft", "energy_above_hull_meV_per_atom": 0, "band_gap_eV": 0.0, "magnetic_order": "none"}, "run_times": {"this_property": ["HSE06 single point with band energies (12 atoms, 108 k-points, bands at 11 k-points): 4.0 min on 16 vCPUs (AMD EPYC)."]}}